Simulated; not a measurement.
{"formula": "Ba3(VO)2(PO4)4", "space_group": "P-1", "property": "lattice thermal conductivity", "of": {"temperature_K": 600}, "method": {"name": "the phonons' Boltzmann equation with three-phonon, four-phonon and isotope scattering, and wave-like tunnelling between branches, on forces from r²SCAN", "program": "The DFT code, phono3py 4.13 and FourPhonon 1.3, with our own scripts for the force constants", "known_error": "In our tests near 300 K, some in PBEsol, crystals that were too anharmonic for this method or had imaginary modes came out at 0.3 to 4 times the measured value."}, "notes": ["The crystal is taken as perfectly ordered, and any mixing of its elements on one kind of site, as in a solid solution, would usually lower the conductivity, and greatly if their masses differ widely.", "An element's sites are numbered in the order in which the structure lists them.", "Wavevectors q are in the reciprocal axes of the conventional cell.", "The remaining notes are on the crystal's structure and ground state.", "The gap in r²SCAN is typically 20 to 30% too narrow, by our tests."], "caution": "Some of these results are doubtful; see the notes after them.", "values": {"conductivity_W_per_m_K": null}, "structure": {"cell": {"a": 4.747, "b": 8.826, "c": 9.494, "alpha": 89.07, "beta": 77.82, "gamma": 79.05}, "sites": [["Ba", "1a", 0, 0, 0], ["Ba", "2i", 0.421, 0.7863, 0.412], ["V", "2i", 0.2522, 0.5998, 0.7682], ["P", "2i", 0.1906, 0.6288, 0.1348], ["P", "2i", 0.2879, 0.1492, 0.2873], ["O", "2i", -0.0031, 0.7548, 0.2378], ["O", "2i", 0.0055, 0.2041, 0.2263], ["O", "2i", 0.0543, 0.4826, 0.1317], ["O", "2i", 0.2042, 0.1006, 0.4431], ["O", "2i", 0.2399, 0.5433, 0.6098], ["O", "2i", 0.2689, 0.6865, 0.9831], ["O", "2i", 0.4417, 0.2886, 0.2932], ["O", "2i", 0.4748, 0.575, 0.1959], ["O", "2i", 0.4717, 0.0162, 0.1895]], "relaxed_in": "r²SCAN", "starting_structure": "a guess, made by putting other elements into another crystal's structure, and relaxing or resizing it with learned potentials"}, "ground_state": {"method": "r²SCAN", "program": "dft", "energy_above_hull_meV_per_atom": 0, "magnetic_order": "none"}, "notes_on_the_results": {"notes": ["The conductivity isn't settled, since at 600 K the calculated widths of its phonons are on average 9.5% of their frequencies, and we trust this perturbation theory only up to 8%. Without four-phonon scattering, whose calculated rates are unsure once they are so high, the mean width would be 5.9%. The fitted force constants give no imaginary phonon.", "The solution itself came to 0.93 W/(m K), as a mean over directions. That and the figures below may be far off, and count as no values. In our tests, crystals that were too anharmonic mostly came out at 0.4 to 0.9 times their measured conductivities, but CuI at 4 times. The force constants were fitted to the forces in 142 randomly displaced supercells, with Born charges found by perturbation theory with r²SCAN.", "By direction, the solution came to 1.22 W/(m K) along a, 0.81 along b and 0.80 along c, and its principal values are 0.70, 0.87 and 1.22. The lowest lies 38° from the normal to a and b.", "The heat capacity is 2.56 MJ/(m³ K). In displacements as large as classical thermal motion's, the cubic forces are 19% of the harmonic ones. The strongest bonds set that figure, which says little of a loosely held atom. Over all the modes, most of which carry little heat, the phonons' widths are on average 9.5% of their frequencies, and would be 5.9% without four-phonon scattering. Four-phonon collisions make 24% of the scattering of those that carry the heat.", "Half of the heat is carried by phonons below 75 cm⁻¹, and nine tenths below 626, in a spectrum that reaches 1182 and whose widest gap runs from 678 to 880. Half is carried by free paths of over 0.92 nm, in modes that hold 2.3% of the heat capacity. Half is carried by phonons that are faster than 2.0 km/s, and half by those that live longer than 0.53 ps. These medians follow whichever modes still carry the heat, so more scattering can raise them.", "By frequency, in steps of 100 cm⁻¹ from zero, the shares of the heat are 55, 8, 6, 12, 6, 3, 2, 0, 0 and 4%, with 4% above 1000. By branch, counted from the lowest at each wavevector, the first 6 carry 14, 17, 14, 2, 1 and 1%, and the other 75 together 50%.", "These are the 8 modes with the largest shares of the heat on this mesh of 225 wavevectors, each with its number of equivalent wavevectors, its frequency, speed and lifetime, and their joint share: branch 3 at q = (0, 1/5, 0), ×2, 39 cm⁻¹, 5.1 km/s, 4.0 ps, 5.0%; branch 3 at q = (0, 0, 1/5), ×2, 34 cm⁻¹, 4.5 km/s, 4.1 ps, 3.6%; branch 2 at q = (1/9, 0, 0), ×2, 24 cm⁻¹, 2.8 km/s, 6.3 ps, 2.5%; branch 2 at q = (0, 1/5, 0), ×2, 22 cm⁻¹, 2.6 km/s, 5.0 ps, 1.6%; branch 1 at q = (1/9, 0, 0), ×2, 23 cm⁻¹, 2.7 km/s, 4.0 ps, 1.5%; branch 1 at q = (0, 0, 1/5), ×2, 19 cm⁻¹, 2.6 km/s, 4.3 ps, 1.3%; branch 2 at q = (1/9, 0, −1/5), ×2, 34 cm⁻¹, 2.5 km/s, 5.3 ps, 1.2%; branch 2 at q = (0, 0, 1/5), ×2, 22 cm⁻¹, 2.9 km/s, 3.5 ps, 1.2%. The modes nearest Γ also stand for the longer waves that the mesh misses, so their shares, and those of the lowest frequencies, depend on the mesh. The four-phonon rates are sampled at random, so the lifetime and share of a mode that is scattered mostly that way can be far off.", "It would be 17% higher without four-phonon scattering, the same with one isotope of each element, and the same by relaxation times. Tunnelling between modes gives 60% of it, or 0.56 W/(m K), which is left out of the shares of the heat above. Our own correction for the longest sound waves, which phono3py's mesh samples poorly, gives 5% of the conductivity. In grains of 100 nm, whose walls scatter every phonon, it is 0.91 W/(m K), or 98% as much. That includes 0.56 W/(m K) of tunnelling, which was calculated again with the walls' scattering added to the modes' widths. Of the heat in those grains, tunnelling aside, half is carried below 86 cm⁻¹ and nine tenths below 637, and the lowest three branches carry 43%. With tunnelling, the conductivity within such a grain is 1.20 W/(m K) along a, 0.79 along b and 0.78 along c. Tunnelling isn't calculated again for the mean values without four-phonon scattering and with one isotope of each element, but is held at 0.56 W/(m K).", "By the fitted force constants, the lowest optical mode at Γ is 55 cm⁻¹, with 76% of its kinetic energy on Ba (76% on Ba2) and 15% on O; and the lowest mode of the waves that double the cell, at q = (1/2, 0, 1/2), is 24 cm⁻¹, with 59% of its kinetic energy on Ba (48% on Ba1 and 11% on Ba2) and 34% on O (11% on O2). Under 40 cm⁻¹ the fit can be off by tens of cm⁻¹, and can hide a weak instability. A mode can be low because its atoms are heavy, so these shares needn't show which atom is held most loosely.", "At 600 K its phonons are strongly damped. Heat then also shifts their frequencies, which is left out, and can change the value by a third or more.", "A separate calculation of its harmonic spectrum, by frozen waves, found no imaginary mode at its own wavevectors."]}, "run_times": {"this_property": ["Drawing of randomly displaced supercells: 6 s on 4 vCPUs (Intel Xeon).", "r²SCAN single point, 146 runs: from 6 s (81 atoms, 3 k-points) to 71 s (135 atoms, 4 k-points) on 16 vCPUs, summing to 42 min.", "r²SCAN DFPT permittivity and Born charges with their ground state (27 atoms, 48 k-points, further k-points of its own for the field's response): 79 s on 16 vCPUs (Intel Xeon).", "phono3py and FourPhonon, phonon Boltzmann transport with three-phonon scattering and randomly sampled four-phonon processes, after a fit of force constants to given forces (27 atoms, 225 three-phonon q-points): 40 min on 16 vCPUs (Intel Xeon).", "Together these used 22 vCPU-hours."]}}